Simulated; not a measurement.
{"formula": "Fr2NaCmF6", "space_group": "Fm-3m", "property": "relaxed structure and formation energy", "method": {"name": "r²SCAN", "program": "dft", "known_error": "On compounds of Pa to Cm in our tests, with or without rVV10, it missed over 50 measured formation enthalpies by 0.07 to 0.08 eV per atom and 147 volumes by 2.2% on average."}, "notes": ["DFT took every step of the relaxation. No distortion of lower symmetry was looked for, except any that an order of spins or orbitals brings, so the crystal may be unstable against one.", "The values with spin–orbit coupling rest on a further run, with no atom moved and the spins started along c. All the others leave it out. With Pa to Cm we haven't tested the coupling's effect on the formation energy against measurement, and it can differ much between functionals and between programs.", "The hull is built from a list of measured and predicted phases of these elements, in the same method. Most of those were relaxed by a learned potential and then loosely by DFT, which in a few left the potential's cell as it was.", "The density takes Cm's mass number as 247.", "Our list of phases has no other structure of this formula, so none was compared.", "Nearly all the compounds of Cm and Fr from which the hull is built are copies of like elements' compounds, so a missing competing phase is likelier than usual.", "Francium and curium have no stable isotopes, so this crystal is radioactive.", "The gap of a halide in r²SCAN is typically 25 to 35% too narrow, by our tests.", "With spin–orbit coupling a gap in r²SCAN is usually too narrow, so it needn't be nearer the real one than the gap without.", "r²SCAN can choose the wrong magnetic order, or give one to a crystal that really has none."], "caution": "Some of these results are doubtful; see the notes after them.", "values": {"formation_energy_eV_per_atom": -3.432, "energy_above_hull_meV_per_atom": 0, "band_gap_eV": 4.45, "gap_is_direct": false, "least_direct_gap_eV": 4.56, "density_g_per_cm3": 6.94, "volume_Å3_per_atom": 19.86, "magnetic_order": "ferromagnetic", "kind_of_order_is_decided_in_this_method": false, "net_moment_μB_per_formula_unit": 7.0, "formation_energy_with_spin_orbit_eV_per_atom": -3.423, "band_gap_with_spin_orbit_eV": 3.71, "dimensions_of_bonding": 3, "is_polar": false, "nearest_neighbours_Å": {"Cm–F": 2.28, "Na–F": 2.35, "Fr–F": 3.27}, "neighbours": {"Fr": "12 F at 3.27 Å [FrF₁₂ cuboctahedron]", "Na": "6 F at 2.35 Å [NaF₆ octahedron]", "Cm": "6 F at 2.28 Å [CmF₆ octahedron]", "F": "1 Cm at 2.28 Å, 1 Na at 2.35 Å and 4 Fr at 3.27 Å"}, "lowest_mixture_of_other_formulas": [{"formula": "Fr2CmF5", "space_group": "Pnma", "share_of_atoms": 0.8, "formation_energy_eV_per_atom": -3.551, "structure_is_by_analogy": true}, {"formula": "NaF", "space_group": "Fm-3m", "share_of_atoms": 0.2, "formation_energy_eV_per_atom": -2.951, "structure_is_from": "the Materials Project"}], "energy_above_that_mixture_meV_per_atom": -1}, "structure": {"cell": {"a": 9.262}, "sites": [["Fr", "8c", 0.25, 0.25, 0.25], ["Na", "4a", 0, 0, 0], ["Cm", "4b", 0.5, 0.5, 0.5], ["F", "24e", 0.2539, 0, 0]], "relaxed_in": "r²SCAN", "before_relaxation": {"source": "a guess, made by putting other elements into another crystal's structure, with its cell estimated from like compounds, by learned potentials and a fit to DFT's volumes", "space_group": "Fm-3m", "cell": {"a": 9.292}, "sites": [["Fr", "8c", 0.25, 0.25, 0.25], ["Na", "4a", 0, 0, 0], ["Cm", "4b", 0.5, 0.5, 0.5], ["F", "24e", 0.2575, 0, 0]]}}, "notes_on_the_results": {"notes": ["The lowest orders that were compared lie within 1 meV per magnetic atom of each other, so in this method the crystal would order only below about 10 K, if at all, unless other pairs of spins couple more strongly.", "Through its 6 F, Na shares corners with 6 Cm. Through its 6 F, Cm shares corners with 6 Na. That count leaves out Fr.", "The formation energy is relative to bcc Fr (a calculated form, as the solid has never been made), bcc Na, antiferromagnetic distorted double hcp Cm and F₂ molecules.", "The relaxed crystal is itself among the listed phases, one built by analogy with a form of Cs₂NaSmF₆.", "The magnetic order is undecided, since the lowest states are too close to rank with confidence.", "The band gap runs from the top of the valence bands at Γ in the majority spin to the bottom of the conduction bands at Γ in the other. The least direct gap within one spin lies at Γ."]}, "run_times": {"relaxation_and_ground_state": ["r²SCAN single point, 5 runs (spin-polarised): from 19 s (10 atoms, 4×4×4 k-mesh, light settings) to 46 s (20 atoms, 32 k-points, light settings) on 4 vCPUs (Intel Xeon), summing to 3.0 min.", "r²SCAN single point (20 atoms, 108 k-points, spin-polarised): 24 s on 16 vCPUs (Intel Xeon).", "r²SCAN relaxation (10 atoms, 4×4×4 k-mesh, spin-polarised, 5 steps): 72 s on 4 vCPUs (Intel Xeon).", "r²SCAN single point with band energies, 3 runs (10 atoms, spin-polarised): from 28 s (3×3×3 k-mesh, bands at 12 k-points) to 63 s (6×6×6 k-mesh, bands at 33 k-points) on 4 vCPUs (Intel Xeon), summing to 2.3 min.", "r²SCAN+SOC single point with band energies (10 atoms, 3×3×3 k-mesh, bands at 12 k-points): 3.0 min on 4 vCPUs (Intel Xeon).", "r²SCAN+SOC single point with band energies (10 atoms, 3×3×3 k-mesh, with a search for the band edges over many further k-points): 1.9 min on 16 vCPUs (Intel Xeon).", "Together these used 75 vCPU-minutes."]}}